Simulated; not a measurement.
{"formula": "Ca5Ag4Ge", "space_group": "P4/mmm", "property": "plasma frequency and Fermi velocity", "method": {"name": "r²SCAN", "program": "The DFT code and BoltzTraP2 26.3.1", "known_error": "In our tests on 28 metals, its plasma frequencies missed the measured ones by 13% in the median and were mostly too high, most of all in the magnets Fe and FeSn, at 1.7 and 2.6 times the measured."}, "notes": ["BoltzTraP2 interpolated the bands from 1368 irreducible k-points. The sums over the Fermi surface are at 300 K, without spin–orbit coupling. The plasma frequency is Drude's, unscreened. All electrons are taken to have one mean free path λ, which isn't calculated. Correlations that make electrons heavier are left out."], "values": {"plasma_frequency_eV": 5.17, "rms_fermi_velocity_1e5_m_per_s": 6.4, "resistivity_times_mean_free_path_1e-16_ohm_m2": 13.1, "lowest_plasma_frequency_eV": 3.55, "highest_plasma_frequency_eV": 5.81, "resistivity_times_mean_free_path_along_best_axis_1e-16_ohm_m2": 10.3, "resistivity_times_mean_free_path_along_worst_axis_1e-16_ohm_m2": 28.2}, "structure": {"cell": {"a": 3.653, "c": 18.546}, "sites": [["Ca", "1a", 0, 0, 0], ["Ca", "2g", 0, 0, 0.2005], ["Ca", "2g", 0, 0, 0.4049], ["Ag", "2h", 0.5, 0.5, 0.0992], ["Ag", "2h", 0.5, 0.5, 0.3006], ["Ge", "1d", 0.5, 0.5, 0.5]], "relaxed_in": "r²SCAN", "starting_structure": "a calculated one from the Alexandria database"}, "ground_state": {"method": "r²SCAN", "program": "dft", "energy_above_hull_meV_per_atom": 73, "magnetic_order": "none"}, "notes_on_the_results": {"notes": ["The plasma frequency is 5.81 eV in the ab plane and 3.55 along c, with a root mean square of 5.17. On their own k-mesh, these sums have 0.62 states per eV and atom at the Fermi level.", "The resistivity times λ is 10.3 × 10⁻¹⁶ Ω m² in the ab plane and 28.2 along c, with a harmonic mean of 13.1."]}, "run_times": {"this_property": ["r²SCAN single point with band energies (10 atoms, 256 k-points, bands at 45 k-points): 22 s on 4 vCPUs (AMD EPYC).", "r²SCAN single point with band energies, 9 runs (10 atoms, 256 k-points): from 13 s (bands at 240 k-points) to 24 s (bands at 684 k-points) on 16 vCPUs (AMD EPYC), summing to 2.8 min.", "BoltzTraP2, band interpolation and Boltzmann transport, 5 runs (10 atoms, 9 bands): from 11 s (45 irreducible k-points) to 23 s (1,368 irreducible k-points) on 4 vCPUs (AMD EPYC), summing to 77 s.", "Together these used 51 vCPU-minutes."]}}